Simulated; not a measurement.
{"formula": "C7H6AgN5", "space_group": "P2_1/c", "property": "electric field gradients and quadrupole couplings", "method": {"name": "r²SCAN+rVV10", "program": "dft", "known_error": "In our tests on 74 crystals, 83 quadrupole couplings of various elements lay typically 10% from the measured ones, and within 25% four times in five, though small ones can be far off."}, "notes": ["The gradients are for atoms at rest. Vzz is the tensor's principal value of largest size. A coupling is the size of eQVzz/h, for the isotope's tabulated quadrupole moment Q (Stone, IAEA, INDC(NDS)-0833, 2021). A site's number counts its element's sites in the structure's order.", "Our tests had no ²H, and no ¹⁴N in a molecule. Where water or a CH₃, NH₃ or NH₄ group turns, a measured coupling is an average, and can be far smaller.", "The remaining notes are on the crystal's structure and ground state.", "The gap in r²SCAN+rVV10 is typically 20 to 30% too narrow, by our tests."], "structure": {"cell": {"a": 9.587, "b": 6.454, "c": 12.565, "beta": 106.68}, "sites": [["Ag", "4e", 0.0883, 0.1836, 0.285], ["C", "4e", 0.1314, 0.226, 0.5461], ["C", "4e", 0.2878, 0.1977, 0.5839], ["C", "4e", 0.3547, 0.1197, 0.6903], ["C", "4e", 0.3759, 0.248, 0.0167], ["C", "4e", 0.4081, 0.6567, 0.8378], ["C", "4e", 0.4744, 0.7303, 0.9454], ["C", "4e", 0.4959, 0.6009, 0.7705], ["N", "4e", 0.0464, 0.2365, 0.1119], ["N", "4e", 0.0479, 0.2246, 0.4405], ["N", "4e", 0.09, 0.7143, 0.4551], ["N", "4e", 0.0892, 0.737, 0.5571], ["N", "4e", 0.2575, 0.6372, 0.7987], ["H", "4e", 0.2055, 0.7153, 0.8466], ["H", "4e", 0.2158, 0.6678, 0.7158], ["H", "4e", 0.2876, 0.0701, 0.7422], ["H", "4e", 0.3268, 0.1838, 0.9346], ["H", "4e", 0.4071, 0.7279, 0.4983], ["H", "4e", 0.4454, 0.5417, 0.6877]], "relaxed_in": "r²SCAN+rVV10", "starting_structure": "a measured one from the Crystallography Open Database"}, "values": {"sites": {"Ag": {"Vzz_1e21_V_per_m2": -22.4, "asymmetry": 0.74}, "C1": {"Vzz_1e21_V_per_m2": -1.88, "asymmetry": 0.67}, "C2": {"Vzz_1e21_V_per_m2": -1.49, "asymmetry": 0.74}, "C3": {"Vzz_1e21_V_per_m2": 2.76, "asymmetry": 0.25}, "C4": {"Vzz_1e21_V_per_m2": 2.79, "asymmetry": 0.22}, "C5": {"Vzz_1e21_V_per_m2": -2.89, "asymmetry": 0.8}, "C6": {"Vzz_1e21_V_per_m2": 2.08, "asymmetry": 0.23}, "C7": {"Vzz_1e21_V_per_m2": 2.2, "asymmetry": 0.21}, "N1": {"Vzz_1e21_V_per_m2": 5.6, "asymmetry": 0.69, "Vzz_axis": "at 50° to its shortest bond (to C)", "isotope": "14N", "quadrupole_coupling_size_MHz": 2.77, "highest_NQR_line_MHz": 2.55}, "N2": {"Vzz_1e21_V_per_m2": 5.62, "asymmetry": 0.69, "Vzz_axis": "at 50° to its shortest bond (to C)", "isotope": "14N", "quadrupole_coupling_size_MHz": 2.78, "highest_NQR_line_MHz": 2.56}, "N3": {"Vzz_1e21_V_per_m2": -8.56, "asymmetry": 0.6, "Vzz_axis": "at 50° to its shortest bond (to N)", "isotope": "14N", "quadrupole_coupling_size_MHz": 4.23, "highest_NQR_line_MHz": 3.81}, "N4": {"Vzz_1e21_V_per_m2": -8.56, "asymmetry": 0.61, "Vzz_axis": "at 50° to its shortest bond (to N)", "isotope": "14N", "quadrupole_coupling_size_MHz": 4.23, "highest_NQR_line_MHz": 3.81}, "N5": {"Vzz_1e21_V_per_m2": -6.81, "asymmetry": 0.4, "Vzz_axis": "at 73° to the line to its nearest atom, an H", "isotope": "14N", "quadrupole_coupling_size_MHz": 3.37, "highest_NQR_line_MHz": 2.86}, "H1": {"Vzz_1e21_V_per_m2": 3.24, "asymmetry": 0.17, "isotope": "2H", "quadrupole_coupling_size_MHz": 0.224, "highest_NQR_line_MHz": 0.177}, "H2": {"Vzz_1e21_V_per_m2": 3.14, "asymmetry": 0.17, "isotope": "2H", "quadrupole_coupling_size_MHz": 0.217, "highest_NQR_line_MHz": 0.172}, "H3": {"Vzz_1e21_V_per_m2": 2.87, "asymmetry": 0.06, "isotope": "2H", "quadrupole_coupling_size_MHz": 0.198, "highest_NQR_line_MHz": 0.152}, "H4": {"Vzz_1e21_V_per_m2": 2.89, "asymmetry": 0.07, "isotope": "2H", "quadrupole_coupling_size_MHz": 0.199, "highest_NQR_line_MHz": 0.153}, "H5": {"Vzz_1e21_V_per_m2": 2.85, "asymmetry": 0.08, "isotope": "2H", "quadrupole_coupling_size_MHz": 0.197, "highest_NQR_line_MHz": 0.152}, "H6": {"Vzz_1e21_V_per_m2": 2.86, "asymmetry": 0.07, "isotope": "2H", "quadrupole_coupling_size_MHz": 0.197, "highest_NQR_line_MHz": 0.152}}}, "ground_state": {"method": "r²SCAN+rVV10", "program": "dft", "energy_above_hull_meV_per_atom": 246, "magnetic_order": "none"}, "notes_on_the_results": {"notes": ["By Löwdin's projections, N3's p orbital along the axis of Vzz holds 1.47 electrons, and the two across it 1.07 each on average; N4's p orbital along the axis of Vzz holds 1.47 electrons, and the two across it 1.07 each on average; N5's p orbital along the axis of Vzz holds 1.69 electrons, and the two across it 1.28 each on average. These counts move charge from anions to cations, so they compare only between sites with like neighbours, and to about 0.03 electron. In our tests such counts followed large changes of a gradient, but not always those of about 10%.", "The remaining notes are on the crystal's structure and ground state.", "Its volume ends 7% smaller than in the measured structure from which it began. The calculation leaves out thermal and zero-point expansion."]}, "run_times": {"this_property": ["r²SCAN+rVV10 single point with electric field gradients (76 atoms, 48 k-points): 20 s on 16 vCPUs (AMD EPYC).", "r²SCAN+rVV10 single point (76 atoms, 48 k-points): 43 s on 16 vCPUs (AMD EPYC).", "Together these used 17 vCPU-minutes."]}}